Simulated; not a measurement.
{"formula": "LaAs2", "space_group": "Cc", "property": "point defect", "of": {"defect": "S on As's site", "site": ["As", "4a", 0.2029, 0.3772, 0.0967]}, "method": {"name": "HSE06 supercell at one k-point, with the atoms held where r²SCAN left them after a search in PBEsol, and corrected for its size", "program": "VASP 6.6.1, with our DFT code for the band gap and the permittivities, and pydefect 0.10.1 for the correction"}, "notes": ["Only the nearest neighbours are listed, so longer bonds may be left out.", "A shallow level's depth isn't the hybrid's own, since the model takes its mass and permittivity from the study in r²SCAN."], "caution": "Some of these results are doubtful; see the notes after them.", "values": {"host_band_gap_eV": 1.05, "stable_charges": [1, 0], "further_charges_may_be_stable": true, "transition_levels": [{"charges": "+1/0", "above_valence_band_eV": 1.04, "below_conduction_band_eV": 0.01, "kind": "shallow donor"}]}, "structure": {"cell": {"a": 12.981, "b": 14.556, "c": 9.155, "beta": 134.81}, "sites": [["La", "4a", 0, 0.0405, 0], ["La", "4a", 0.1048, 0.4584, 0.304], ["La", "4a", 0.1833, 0.2218, 0.6023], ["La", "4a", 0.3898, 0.1973, 0.2067], ["As", "4a", 0.0803, 0.1286, 0.7864], ["As", "4a", 0.2029, 0.3772, 0.0967], ["As", "4a", 0.2926, 0.1274, 0.4276], ["As", "4a", 0.3136, 0.0256, 0.6752], ["As", "4a", 0.3201, 0.3735, 0.9687], ["As", "4a", 0.3947, 0.3725, 0.6937], ["As", "4a", 0.479, 0.1188, 0.9879], ["As", "4a", 0.4858, 0.2477, 0.6289]], "relaxed_in": "r²SCAN", "starting_structure": "a measured one from the Crystallography Open Database"}, "ground_state": {"method": "r²SCAN", "program": "our DFT code", "energy_above_hull_meV_per_atom": 0, "magnetic_order": "none"}, "notes_on_the_results": {"notes": ["Charges from +1 to −1 were calculated, in a supercell of 48 atoms whose images lie 9.8 Å apart. There, at one mean-value k-point, away from Γ, VASP relaxed eleven defect structures with PBEsol, and then, with r²SCAN, the best at each charge that the defect held. A relaxation stops, often at its first step in the second functional, once it is predicted to gain under 4 meV more in the first or 8 meV in the second, and that gain is counted. One that runs out of steps may have up to 50 meV left. The size correction (after Kumagai and Oba) uses a static permittivity of 25 to 26 by axis. Of three sites it is on the one that is lowest at a charge of +1, by 1.39 and 1.39 eV in PBEsol. Its other charges were started only there, and on another site its levels may differ. Of the eight sites that As has, only three were calculated.", "VASP then ran HSE06 on two of the defect's structures and on the perfect cell, with the atoms held. Those are the states that were stable in r²SCAN or might become so, and the hybrid hasn't tested any other charge. The valence-band top is the perfect cell's highest level, moved by r²SCAN's step from its k-point to the true top, and the gap of 1.1 eV is HSE06's by our DFT code.", "As the Fermi level rises through the gap, the defect's charge goes from +1 to 0. (+1/0) is shallow: no deeper state of its electron was found, and a hydrogen-like model with a calculated band mass of 0.54 free-electron masses binds it by roughly 0.011 eV. No negative state was found to be stable in the gap.", "Counting from the valence-band top, the study from r²SCAN's energies, in the same gap, has (+1/0) shallow, about 0.011 eV from the conduction-band bottom by a hydrogen-like model.", "At a charge of +1, it has 5 La at 2.99 to 3.22 Å and 2 As at 3.20 to 3.55 Å, where As had 2 As at 2.49 to 3.54 Å and 5 La at 3.12 to 3.21 Å.", "In HSE06 some of the charge is in a band at a charge of 0, so that state is left out.", "Much of the conduction-band bottom lies on La, whose 4f levels r²SCAN misplaces, so the defect's levels are less sure than usual. At a charge of −1 the extra electrons spread widely from each of the search's usual starting structures that settled in PBEsol, whose conduction band lies too low. So three distorted starting structures were relaxed again at a k-point where that band lies 0.11 eV higher. None gave a settled structure with those electrons localised in the gap. A DX centre isn't ruled out.", "These further numbers aren't settled. A state at a charge of 0 isn't counted, since some of the charge is in a band. If it is counted, then by HSE06's own states, at +1 and 0, (+1/0) lies 0.13 eV inside the conduction band. The energy of so spread an electron depends on the cell. At its one k-point, the perfect crystal's lowest empty level lies 0.34 eV above the conduction-band bottom, and the electron gains up to 0.11 eV by exchange with itself.", "Another form of this crystal is 1 meV per atom lower, so this one may be unstable to a distortion that this supercell can't hold.", "The remaining notes are on the crystal's structure and ground state.", "At its size, the gap in r²SCAN is typically 20 to 40% too narrow, by our tests, and can be under half the real one."], "on_the_method": {"known_error": "Twenty donors' levels were 0.13 eV from measured ones on average, but the eight deeper than 0.1 eV were 0.3 off and the worst 1.2."}}, "run_times": {"this_property": ["Our DFT code, r²SCAN single point (24 atoms, 16 k-points): 32 s on 4 vCPUs (Intel Xeon).", "Our DFT code, HSE06 single point with band energies (24 atoms, 3×3×3 k-mesh, bands at 3 k-points): 11 min on 32 vCPUs (Intel Xeon).", "Our DFT code, r²SCAN single point with band energies (24 atoms, 36 k-points, bands at 4 k-points): 29 s on 16 vCPUs (Intel Xeon).", "Our DFT code, r²SCAN DFPT Γ-point phonons, permittivity and Born charges with their ground state (24 atoms, 48 k-points, further k-points of its own for the field's response): 14 min on 16 vCPUs (Intel Xeon).", "pydefect, finite-size charge corrections, 11 runs: 2 to 4 s each on 4 vCPUs, summing to 25 s.", "Its runs, timed or not, include those on the perfect crystal, and the semilocal search for the defect's structures."]}}